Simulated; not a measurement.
{"formula": "ZnScAlS4", "space_group": "Imma", "property": "band gap under pressure", "method": {"name": "r²SCAN, from cells of slightly less and more volume with the shape and atoms relaxed, at 0 K", "program": "dft", "known_error": "In our tests of r²SCAN on nine mostly stiff crystals without moments, the gap's dE/d ln V was on average 1.0 eV from the measured one and its dE/dP 7 meV per GPa, though a soft crystal's error per GPa can be many times that."}, "notes": ["The remaining notes are on the crystal's structure and ground state.", "The gap in r²SCAN is typically 20 to 30% too narrow, by our tests."], "values": {"gap_slope_with_pressure_meV_per_GPa": -22.7, "gap_slope_with_log_volume_eV": 1.96, "least_direct_gap_slope_with_log_volume_eV": 1.96, "hydrostatic_bulk_modulus_GPa": 86.5}, "structure": {"cell": {"a": 7.251, "b": 7.246, "c": 10.311}, "sites": [["Zn", "4e", 0, 0.25, 0.6263], ["Sc", "4c", 0.25, 0.25, 0.25], ["Al", "4a", 0, 0, 0], ["S", "8h", 0, 0.0051, 0.2365], ["S", "8i", 0.2276, 0.25, 0.0012]], "relaxed_in": "r²SCAN", "starting_structure": "a calculated one from the Alexandria database"}, "ground_state": {"method": "r²SCAN", "program": "dft", "energy_above_hull_meV_per_atom": 38, "band_gap_eV": 1.44, "magnetic_order": "none"}, "notes_on_the_results": {"notes": ["With 2% less and more volume (steps of 0.02 in ln V), and the shape and atoms relaxed, the pressure changes by +1.81 and −1.65 GPa, which is a bulk modulus of 86.5 GPa. Each 1% of volume changes a by 0.35%, b by 0.32% and c by 0.33%.", "The r²SCAN gap changes by −42 meV when squeezed and by +37 meV when stretched, so dE/d ln V is 1.96 eV and dE/dP is −22.7 meV per GPa.", "The gap stays direct, so the least direct gap has nearly the same slope."]}, "run_times": {"this_property": ["r²SCAN relaxation in a fixed cell, 8 runs (14 atoms, 5×5×5 k-mesh): from 8 s (2 steps) to 14 s (4 steps) on 16 vCPUs (AMD EPYC), summing to 79 s.", "r²SCAN single point with band energies, 3 runs (14 atoms, 48 k-points, bands at 37 k-points): 12 to 13 s each on 4 vCPUs (AMD EPYC), summing to 37 s.", "Together these used 24 vCPU-minutes."]}}